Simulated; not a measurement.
{"formula": "Ca8RhAg2", "space_group": "C2/m", "property": "orbital make-up of the electronic states", "method": {"name": "r²SCAN, with Löwdin's projections of the states", "program": "our DFT code", "known_error": "In our tests on 61 crystals, our DFT code and VASP agreed within 0.05 eV on a centre and 1 point on a share nine times in ten, but another choice of orbitals often changes a share by 10 to 60% of itself, and typically moves a centre by 0.1 eV, or by 0.3 for an early metal's d and 0.7 for a metal's p."}, "notes": ["Our DFT code projects the states on free atoms' orbitals, made orthogonal by Löwdin's method, and our own script averages over energy, so counts and shares are approximate.", "A shell's centre is the mean energy of the middle 80% of its filled states, over all its element's atoms, and its marks are the means around their 10% and 90% points. Its count includes its share of the bonds, so a formally empty shell has one too.", "Energies are from the Fermi level, and states are counted down to −12 eV. A shell may have gaps between its marks, so its centre is a mean and needn't be a level. Weight in a distant band can pull a mark far out, and the centre too.", "Densities of states are of both spins, and are converged to about 5%, except beside narrow peaks and in dips. Those at the Fermi level are averaged over about 0.1 eV, so beside a steep edge they take in its tail.", "The empty d shell of Ca is projected on for the shares, and not for the counts.", "The d shell of Ca is wide enough to take in part of the neighbours' states, so its weight at the Fermi level can be too high."], "caution": "Some of these results are doubtful; see the notes after them.", "structure": {"cell": {"a": 22.474, "b": 4.251, "c": 7.765, "beta": 92.26}, "sites": [["Ca", "4i", 0.1029, 0, 0.521], ["Ca", "4i", 0.1223, 0, 0.0198], ["Ca", "4i", 0.2661, 0, 0.2924], ["Ca", "4i", 0.4947, 0, 0.7719], ["Rh", "2a", 0, 0, 0], ["Ag", "4i", 0.3352, 0, 0.69]], "relaxed_in": "r²SCAN", "starting_structure": "a calculated one from the Alexandria database"}, "values": {"filled_shells": {"Rh 4d": {"electrons_per_atom": 9.2, "centre_eV": -1.95, "lower_mark_eV": -2.3, "upper_mark_eV": -1.6}, "Ag 4d": {"electrons_per_atom": 9.9, "centre_eV": -5.09, "lower_mark_eV": -5.2, "upper_mark_eV": -5.0}}, "states_at_the_fermi_level_per_eV_per_atom": 0.76, "mean_states_per_eV_per_atom_in_ranges_from_the_fermi_level": {"−1.5 to 0 eV": 0.56, "−0.3 to 0 eV": 0.67, "0 to 0.3 eV": 0.79, "0 to 1.5 eV": 0.92}, "shares_at_the_fermi_level_percent": {"Ca 3d": 57, "Rh 4d": 2, "Ag 4d": 1, "the rest": 41}, "states_at_the_fermi_level_per_eV_per_atom_of_its_element": {"Ca 3d": 0.59, "Rh 4d": 0.14, "Ag 4d": 0.022}}, "ground_state": {"method": "r²SCAN", "program": "our DFT code", "energy_above_hull_meV_per_atom": 57, "magnetic_order": "none"}, "notes_on_the_results": {"notes": ["Within 1.5 eV of the Fermi level the density of states, per eV and atom and averaged over about 0.1 eV, is highest (1.13) at +0.80 eV. Within 1.5 eV of the Fermi level it is lowest (0.43) at −0.65 eV.", "The rest of the states lies in shells that aren't named, such as most elements' outer s, or in no orbital, as between the atoms. At the Fermi level it is so large that the named shells are a poor description. Most metals' empty p shells aren't projected on, so their neighbours' counts and shares take in part of that weight."]}, "run_times": {"this_property": ["Our DFT code, r²SCAN single point with density of states, 2 runs (11 atoms, 405 k-points, 2,304-point k-mesh for the density of states): 2.7 to 3.1 min each on 16 vCPUs (Intel Xeon).", "Of these, the runs added for the analysis of the shells (methods run: r²SCAN) used 44 vCPU-minutes.", "Of these, the runs added for the analysis of the Fermi level (methods run: r²SCAN) used 50 vCPU-minutes.", "A calculation may also rest on runs that weren't added for it."]}}